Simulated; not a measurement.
{"formula": "As2S5", "space_group": "C2/c", "property": "effective masses", "method": {"name": "r²SCAN+rVV10 without spin–orbit coupling or phonons, as the bare bands' conductivity masses, averaged over each edge's carriers at 300 K", "program": "The DFT code and BoltzTraP2 26.3.1", "known_error": "In our tests against HSE06 with spin–orbit coupling, r²SCAN's mean masses were 8% off for the electrons of 12 semiconductors and 13% off for the holes of nine, which were mostly too light."}, "notes": ["A carrier's mass is the harmonic mean over directions.", "The distance to the next band is the least at one k-point, among the states within 0.1 eV of the edge.", "Coordinates of k are in the reciprocal axes of the conventional cell.", "The remaining notes are on the crystal's structure and ground state.", "The gap in r²SCAN+rVV10 is typically 20 to 30% too narrow, by our tests."], "caution": "Some of these results are doubtful; see the notes after them.", "values": {"electron_mass_mₑ": 1.2, "electron_masses_by_direction_mₑ": {"at 7° from c": 0.55, "at 7° from the normal to the bc plane": 2.9, "along b": 4.0}, "electron_density_of_states_mass_mₑ": 2.7, "effective_density_of_conduction_states_at_300_K_per_cm3": 1.1e+20, "conduction_bottom_at": "zone-boundary point k = (1, 0, 0)", "distance_to_the_next_conduction_band_eV": 0.0, "hole_mass_mₑ": 1.2, "hole_masses_by_direction_mₑ": {"along c": 0.47, "along b": 3.1, "normal to the bc plane": 12}, "hole_density_of_states_mass_mₑ": 3.3, "effective_density_of_valence_states_at_300_K_per_cm3": 1.5e+20, "valence_top_at": "near k = (0, 0.43, 0)", "distance_to_the_next_valence_band_eV": 0.05}, "structure": {"cell": {"a": 14.224, "b": 8.616, "c": 6.201, "beta": 112.05}, "sites": [["As", "8f", 0.1263, 0.0888, 0.2716], ["S", "4e", 0, 0.9137, 0.25], ["S", "8f", 0.0399, 0.4197, 0.4195], ["S", "8f", 0.223, 0.077, 0.665]], "relaxed_in": "r²SCAN+rVV10", "starting_structure": "a calculated one from the Open Quantum Materials Database"}, "ground_state": {"method": "r²SCAN+rVV10", "program": "dft", "energy_above_hull_meV_per_atom": 67, "magnetic_order": "none"}, "notes_on_the_results": {"notes": ["HSE06 puts the valence top at zone-boundary point k = (0.5, 0.5, 0), so the holes' masses may differ from these."]}, "run_times": {"this_property": ["r²SCAN+rVV10 single point with band energies, 6 runs (14 atoms, 30 k-points): from 8 s (bands at 48 k-points) to 15 s (bands at 320 k-points) on 16 vCPUs (AMD EPYC), summing to 76 s.", "r²SCAN+rVV10 single point with band energies (14 atoms, 30 k-points, bands at 1 k-point): 7 s on 4 vCPUs (AMD EPYC).", "BoltzTraP2, band interpolation and Boltzmann transport (14 atoms, 6 bands, 802 irreducible k-points): 24 s on 4 vCPUs (Intel Xeon).", "Together these used 22 vCPU-minutes."]}}